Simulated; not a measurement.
{"series": "A molecule breaks one of a surface atom's bonds (the etchant: H₂O; the proton's relay: none; the surface: amorphous SiO₂ with 1.4 free OH per nm²; the site: 2; the bond: to *O (a back bond); the atom's bonds to the solid: 3)", "what_changes": "the atom's end groups", "about": "These values are gathered from the members' own records, and the series may have further members that aren't given here. A pair of members is compared in the methods that have both. The methods disagree on it if two put it in opposite orders, each by more than any stated margin, and it's otherwise too close to tell if one is within that margin. Signs are counted likewise. A percentage is null where the mean size is within the margin. Agreement between methods doesn't show that they're right.", "quantities": [{"quantity": "the barrier from the lowest earlier minimum on the surface to the saddle, in eV", "methods_and_checks": ["Plane-wave PAW DFT on slabs in VASP 6.6.1, with no zero-point terms. A learned potential proposed the structures, r²SCAN+rVV10 converged them, and any other method is a single point on those. Where 17 saddles from the same search were set against experiments, mostly for small molecules on silicon and metals, r²SCAN+rVV10's energy from the gas was off by 0.38 eV on average (70% of their mean size), and too low in 16. Against seven measured activation energies of eliminations from silanes, halodisilanes and germanes in the gas, r²SCAN+rVV10 with zero-point terms was off by 0.18 eV on average (8%), and missed our mark on the changes between like reactions (0.28 eV off, or about 100% of their mean size). On those molecules ωB97M-V (7%) and CCSD(T) (5%) met our marks. The highest step of one atom's removal didn't predict the measured activation energies of eight whole etches of Si and SiO₂, and missed our mark. Three of those, all by halogens or their atoms, had a stage for which no path to a stable product was found, and the other five were off by 0.8 eV on average (about 80%). These checks, and any counts of repeated searches, are from calculations in our DFT code, another code. The quickest 26 of 28 steps that were searched afresh in both codes had the same sort of outcome, though in one a search found only a part of the path. Their r²SCAN+rVV10 barriers and other energies differed by a mean 0.018 eV (under 2%), and by at most 0.05 eV but for two reaction energies (0.13 and 0.28 eV), whose searches probably found different products. The other 2 weren't compared. RPBE has no dispersion term, so can put a state that dispersion binds, as it does a large adsorbed molecule, far too high. The methods' agreement is therefore also counted without it. A value “on a cluster” is a hybrid's on the slab, corrected to the named method on a cluster that is cut from it, and so isn't independent of that hybrid's."], "members": [{"member": "(OH)", "note": "Its own record lists a doubt. Its adsorbed state has a molecule bonded to another atom than the reacting one, and a rise from there includes any release of that. ", "r²SCAN+rVV10": 1.08, "HSE06-D3(BJ)": 1.15, "rev-vdW-DF2": 1.05, "RPBE": 1.37, "ωB97M-V on a cluster": 1.13}, {"member": "F", "note": "Its own record lists a doubt. Its adsorbed state has a molecule bonded to another atom than the reacting one, and a rise from there includes any release of that.", "r²SCAN+rVV10": 1.36, "HSE06-D3(BJ)": 1.37, "rev-vdW-DF2": 1.3, "RPBE": 1.57, "ωB97M-V on a cluster": 1.4}], "agreement": {"margin": 0.03, "all methods but RPBE and ωB97M-V on a cluster": {"on_each_member's_sign": {"agree": 2, "disagree": 0}, "on_each_pair's_order": {"agree": 1, "disagree": 0}}, "all methods": {"on_each_member's_sign": {"agree": 2, "disagree": 0}, "on_each_pair's_order": {"agree": 1, "disagree": 0}}, "HSE06-D3(BJ) against r²SCAN+rVV10": {"on_each_member's_sign": {"agree": 2, "disagree": 0}, "on_each_pair's_order": {"agree": 1, "disagree": 0}, "mean_difference": 0.04, "mean_absolute_difference_as_percent_of_the_mean_size": 3.3, "mean_absolute_difference_in_changes_between_members_as_percent_of_their_mean_size": 21.4}, "rev-vdW-DF2 against r²SCAN+rVV10": {"on_each_member's_sign": {"agree": 2, "disagree": 0}, "on_each_pair's_order": {"agree": 1, "disagree": 0}, "mean_difference": -0.045, "mean_absolute_difference_as_percent_of_the_mean_size": 3.7, "mean_absolute_difference_in_changes_between_members_as_percent_of_their_mean_size": 10.7}, "RPBE against r²SCAN+rVV10": {"on_each_member's_sign": {"agree": 2, "disagree": 0}, "on_each_pair's_order": {"agree": 1, "disagree": 0}, "mean_difference": 0.25, "mean_absolute_difference_as_percent_of_the_mean_size": 20.5, "mean_absolute_difference_in_changes_between_members_as_percent_of_their_mean_size": 28.6}, "ωB97M-V on a cluster against r²SCAN+rVV10": {"on_each_member's_sign": {"agree": 2, "disagree": 0}, "on_each_pair's_order": {"agree": 1, "disagree": 0}, "mean_difference": 0.045, "mean_absolute_difference_as_percent_of_the_mean_size": 3.7, "mean_absolute_difference_in_changes_between_members_as_percent_of_their_mean_size": 3.6}}}, {"quantity": "the largest rise on the whole way from the reactants to the products, any desorption included, in eV", "methods_and_checks": ["Plane-wave PAW DFT on slabs in VASP 6.6.1, with no zero-point terms. A learned potential proposed the structures, r²SCAN+rVV10 converged them, and any other method is a single point on those. Where 17 saddles from the same search were set against experiments, mostly for small molecules on silicon and metals, r²SCAN+rVV10's energy from the gas was off by 0.38 eV on average (70% of their mean size), and too low in 16. Against seven measured activation energies of eliminations from silanes, halodisilanes and germanes in the gas, r²SCAN+rVV10 with zero-point terms was off by 0.18 eV on average (8%), and missed our mark on the changes between like reactions (0.28 eV off, or about 100% of their mean size). On those molecules ωB97M-V (7%) and CCSD(T) (5%) met our marks. The highest step of one atom's removal didn't predict the measured activation energies of eight whole etches of Si and SiO₂, and missed our mark. Three of those, all by halogens or their atoms, had a stage for which no path to a stable product was found, and the other five were off by 0.8 eV on average (about 80%). These checks, and any counts of repeated searches, are from calculations in our DFT code, another code. The quickest 26 of 28 steps that were searched afresh in both codes had the same sort of outcome, though in one a search found only a part of the path. Their r²SCAN+rVV10 barriers and other energies differed by a mean 0.018 eV (under 2%), and by at most 0.05 eV but for two reaction energies (0.13 and 0.28 eV), whose searches probably found different products. The other 2 weren't compared. RPBE has no dispersion term, so can put a state that dispersion binds, as it does a large adsorbed molecule, far too high. The methods' agreement is therefore also counted without it. A value “on a cluster” is a hybrid's on the slab, corrected to the named method on a cluster that is cut from it, and so isn't independent of that hybrid's."], "members": [{"member": "(OH)", "note": "Its own record lists a doubt. Its adsorbed state has a molecule bonded to another atom than the reacting one, and a rise from there includes any release of that. ", "r²SCAN+rVV10": 1.08, "HSE06-D3(BJ)": 1.15, "rev-vdW-DF2": 1.05, "RPBE": 1.37, "ωB97M-V on a cluster": 1.13}, {"member": "F", "note": "Its own record lists a doubt. Its adsorbed state has a molecule bonded to another atom than the reacting one, and a rise from there includes any release of that.", "r²SCAN+rVV10": 1.36, "HSE06-D3(BJ)": 1.37, "rev-vdW-DF2": 1.3, "RPBE": 1.57, "ωB97M-V on a cluster": 1.4}], "agreement": {"margin": 0.03, "all methods but RPBE and ωB97M-V on a cluster": {"on_each_member's_sign": {"agree": 2, "disagree": 0}, "on_each_pair's_order": {"agree": 1, "disagree": 0}}, "all methods": {"on_each_member's_sign": {"agree": 2, "disagree": 0}, "on_each_pair's_order": {"agree": 1, "disagree": 0}}, "HSE06-D3(BJ) against r²SCAN+rVV10": {"on_each_member's_sign": {"agree": 2, "disagree": 0}, "on_each_pair's_order": {"agree": 1, "disagree": 0}, "mean_difference": 0.04, "mean_absolute_difference_as_percent_of_the_mean_size": 3.3, "mean_absolute_difference_in_changes_between_members_as_percent_of_their_mean_size": 21.4}, "rev-vdW-DF2 against r²SCAN+rVV10": {"on_each_member's_sign": {"agree": 2, "disagree": 0}, "on_each_pair's_order": {"agree": 1, "disagree": 0}, "mean_difference": -0.045, "mean_absolute_difference_as_percent_of_the_mean_size": 3.7, "mean_absolute_difference_in_changes_between_members_as_percent_of_their_mean_size": 10.7}, "RPBE against r²SCAN+rVV10": {"on_each_member's_sign": {"agree": 2, "disagree": 0}, "on_each_pair's_order": {"agree": 1, "disagree": 0}, "mean_difference": 0.25, "mean_absolute_difference_as_percent_of_the_mean_size": 20.5, "mean_absolute_difference_in_changes_between_members_as_percent_of_their_mean_size": 28.6}, "ωB97M-V on a cluster against r²SCAN+rVV10": {"on_each_member's_sign": {"agree": 2, "disagree": 0}, "on_each_pair's_order": {"agree": 1, "disagree": 0}, "mean_difference": 0.045, "mean_absolute_difference_as_percent_of_the_mean_size": 3.7, "mean_absolute_difference_in_changes_between_members_as_percent_of_their_mean_size": 3.6}}}, {"quantity": "the saddle's energy from the gas, in eV", "methods_and_checks": ["Plane-wave PAW DFT on slabs in VASP 6.6.1, with no zero-point terms. A learned potential proposed the structures, r²SCAN+rVV10 converged them, and any other method is a single point on those. Where 17 saddles from the same search were set against experiments, mostly for small molecules on silicon and metals, r²SCAN+rVV10's energy from the gas was off by 0.38 eV on average (70% of their mean size), and too low in 16. Against seven measured activation energies of eliminations from silanes, halodisilanes and germanes in the gas, r²SCAN+rVV10 with zero-point terms was off by 0.18 eV on average (8%), and missed our mark on the changes between like reactions (0.28 eV off, or about 100% of their mean size). On those molecules ωB97M-V (7%) and CCSD(T) (5%) met our marks. The highest step of one atom's removal didn't predict the measured activation energies of eight whole etches of Si and SiO₂, and missed our mark. Three of those, all by halogens or their atoms, had a stage for which no path to a stable product was found, and the other five were off by 0.8 eV on average (about 80%). These checks, and any counts of repeated searches, are from calculations in our DFT code, another code. The quickest 26 of 28 steps that were searched afresh in both codes had the same sort of outcome, though in one a search found only a part of the path. Their r²SCAN+rVV10 barriers and other energies differed by a mean 0.018 eV (under 2%), and by at most 0.05 eV but for two reaction energies (0.13 and 0.28 eV), whose searches probably found different products. The other 2 weren't compared. RPBE has no dispersion term, so can put a state that dispersion binds, as it does a large adsorbed molecule, far too high. The methods' agreement is therefore also counted without it. A value “on a cluster” is a hybrid's on the slab, corrected to the named method on a cluster that is cut from it, and so isn't independent of that hybrid's."], "members": [{"member": "(OH)", "note": "Its own record lists a doubt. Its adsorbed state has a molecule bonded to another atom than the reacting one, and a rise from there includes any release of that. ", "r²SCAN+rVV10": -0.07, "HSE06-D3(BJ)": 0.1, "rev-vdW-DF2": 0.05, "RPBE": 0.9, "ωB97M-V on a cluster": 0.07}, {"member": "F", "note": "Its own record lists a doubt. Its adsorbed state has a molecule bonded to another atom than the reacting one, and a rise from there includes any release of that.", "r²SCAN+rVV10": 0.41, "HSE06-D3(BJ)": 0.52, "rev-vdW-DF2": 0.52, "RPBE": 1.28, "ωB97M-V on a cluster": 0.53}], "agreement": {"margin": 0.03, "all methods but RPBE and ωB97M-V on a cluster": {"on_each_member's_sign": {"agree": 1, "disagree": 1}, "on_each_pair's_order": {"agree": 1, "disagree": 0}}, "all methods": {"on_each_member's_sign": {"agree": 1, "disagree": 1}, "on_each_pair's_order": {"agree": 1, "disagree": 0}}, "HSE06-D3(BJ) against r²SCAN+rVV10": {"on_each_member's_sign": {"agree": 1, "disagree": 1}, "on_each_pair's_order": {"agree": 1, "disagree": 0}, "mean_difference": 0.14, "mean_absolute_difference_as_percent_of_the_mean_size": 58.3, "mean_absolute_difference_in_changes_between_members_as_percent_of_their_mean_size": 12.5}, "rev-vdW-DF2 against r²SCAN+rVV10": {"on_each_member's_sign": {"agree": 1, "disagree": 1}, "on_each_pair's_order": {"agree": 1, "disagree": 0}, "mean_difference": 0.115, "mean_absolute_difference_as_percent_of_the_mean_size": 47.9, "mean_absolute_difference_in_changes_between_members_as_percent_of_their_mean_size": 2.1}, "RPBE against r²SCAN+rVV10": {"on_each_member's_sign": {"agree": 1, "disagree": 1}, "on_each_pair's_order": {"agree": 1, "disagree": 0}, "mean_difference": 0.92, "mean_absolute_difference_as_percent_of_the_mean_size": 383.3, "mean_absolute_difference_in_changes_between_members_as_percent_of_their_mean_size": 20.8}, "ωB97M-V on a cluster against r²SCAN+rVV10": {"on_each_member's_sign": {"agree": 1, "disagree": 1}, "on_each_pair's_order": {"agree": 1, "disagree": 0}, "mean_difference": 0.13, "mean_absolute_difference_as_percent_of_the_mean_size": 54.2, "mean_absolute_difference_in_changes_between_members_as_percent_of_their_mean_size": 4.2}}}, {"quantity": "the adsorption energy, in eV", "methods_and_checks": ["Plane-wave PAW DFT on slabs in VASP 6.6.1, with no zero-point terms. A learned potential proposed the structures, r²SCAN+rVV10 converged them, and any other method is a single point on those. Where 17 saddles from the same search were set against experiments, mostly for small molecules on silicon and metals, r²SCAN+rVV10's energy from the gas was off by 0.38 eV on average (70% of their mean size), and too low in 16. Against seven measured activation energies of eliminations from silanes, halodisilanes and germanes in the gas, r²SCAN+rVV10 with zero-point terms was off by 0.18 eV on average (8%), and missed our mark on the changes between like reactions (0.28 eV off, or about 100% of their mean size). On those molecules ωB97M-V (7%) and CCSD(T) (5%) met our marks. The highest step of one atom's removal didn't predict the measured activation energies of eight whole etches of Si and SiO₂, and missed our mark. Three of those, all by halogens or their atoms, had a stage for which no path to a stable product was found, and the other five were off by 0.8 eV on average (about 80%). These checks, and any counts of repeated searches, are from calculations in our DFT code, another code. The quickest 26 of 28 steps that were searched afresh in both codes had the same sort of outcome, though in one a search found only a part of the path. Their r²SCAN+rVV10 barriers and other energies differed by a mean 0.018 eV (under 2%), and by at most 0.05 eV but for two reaction energies (0.13 and 0.28 eV), whose searches probably found different products. The other 2 weren't compared. RPBE has no dispersion term, so can put a state that dispersion binds, as it does a large adsorbed molecule, far too high. The methods' agreement is therefore also counted without it. A value “on a cluster” is a hybrid's on the slab, corrected to the named method on a cluster that is cut from it, and so isn't independent of that hybrid's."], "members": [{"member": "(OH)", "note": "Its own record lists a doubt. Its adsorbed state has a molecule bonded to another atom than the reacting one, and a rise from there includes any release of that. ", "r²SCAN+rVV10": -1.16, "HSE06-D3(BJ)": -1.06, "rev-vdW-DF2": -1.0, "RPBE": -0.47, "ωB97M-V on a cluster": -1.06}, {"member": "F", "note": "Its own record lists a doubt. Its adsorbed state has a molecule bonded to another atom than the reacting one, and a rise from there includes any release of that.", "r²SCAN+rVV10": -0.95, "HSE06-D3(BJ)": -0.84, "rev-vdW-DF2": -0.78, "RPBE": -0.29, "ωB97M-V on a cluster": -0.87}], "agreement": {"margin": 0.03, "all methods but RPBE and ωB97M-V on a cluster": {"on_each_member's_sign": {"agree": 2, "disagree": 0}, "on_each_pair's_order": {"agree": 1, "disagree": 0}}, "all methods": {"on_each_member's_sign": {"agree": 2, "disagree": 0}, "on_each_pair's_order": {"agree": 1, "disagree": 0}}, "HSE06-D3(BJ) against r²SCAN+rVV10": {"on_each_member's_sign": {"agree": 2, "disagree": 0}, "on_each_pair's_order": {"agree": 1, "disagree": 0}, "mean_difference": 0.105, "mean_absolute_difference_as_percent_of_the_mean_size": 10.0, "mean_absolute_difference_in_changes_between_members_as_percent_of_their_mean_size": 4.8}, "rev-vdW-DF2 against r²SCAN+rVV10": {"on_each_member's_sign": {"agree": 2, "disagree": 0}, "on_each_pair's_order": {"agree": 1, "disagree": 0}, "mean_difference": 0.165, "mean_absolute_difference_as_percent_of_the_mean_size": 15.6, "mean_absolute_difference_in_changes_between_members_as_percent_of_their_mean_size": 4.8}, "RPBE against r²SCAN+rVV10": {"on_each_member's_sign": {"agree": 2, "disagree": 0}, "on_each_pair's_order": {"agree": 1, "disagree": 0}, "mean_difference": 0.675, "mean_absolute_difference_as_percent_of_the_mean_size": 64.0, "mean_absolute_difference_in_changes_between_members_as_percent_of_their_mean_size": 14.3}, "ωB97M-V on a cluster against r²SCAN+rVV10": {"on_each_member's_sign": {"agree": 2, "disagree": 0}, "on_each_pair's_order": {"agree": 1, "disagree": 0}, "mean_difference": 0.09, "mean_absolute_difference_as_percent_of_the_mean_size": 8.5, "mean_absolute_difference_in_changes_between_members_as_percent_of_their_mean_size": 9.5}}}, {"quantity": "the reaction energy, in eV", "methods_and_checks": ["Plane-wave PAW DFT on slabs in VASP 6.6.1, with no zero-point terms. A learned potential proposed the structures, r²SCAN+rVV10 converged them, and any other method is a single point on those. Where 17 saddles from the same search were set against experiments, mostly for small molecules on silicon and metals, r²SCAN+rVV10's energy from the gas was off by 0.38 eV on average (70% of their mean size), and too low in 16. Against seven measured activation energies of eliminations from silanes, halodisilanes and germanes in the gas, r²SCAN+rVV10 with zero-point terms was off by 0.18 eV on average (8%), and missed our mark on the changes between like reactions (0.28 eV off, or about 100% of their mean size). On those molecules ωB97M-V (7%) and CCSD(T) (5%) met our marks. The highest step of one atom's removal didn't predict the measured activation energies of eight whole etches of Si and SiO₂, and missed our mark. Three of those, all by halogens or their atoms, had a stage for which no path to a stable product was found, and the other five were off by 0.8 eV on average (about 80%). These checks, and any counts of repeated searches, are from calculations in our DFT code, another code. The quickest 26 of 28 steps that were searched afresh in both codes had the same sort of outcome, though in one a search found only a part of the path. Their r²SCAN+rVV10 barriers and other energies differed by a mean 0.018 eV (under 2%), and by at most 0.05 eV but for two reaction energies (0.13 and 0.28 eV), whose searches probably found different products. The other 2 weren't compared. RPBE has no dispersion term, so can put a state that dispersion binds, as it does a large adsorbed molecule, far too high. The methods' agreement is therefore also counted without it. A value “on a cluster” is a hybrid's on the slab, corrected to the named method on a cluster that is cut from it, and so isn't independent of that hybrid's."], "members": [{"member": "(OH)", "note": "Its own record lists a doubt. Its adsorbed state has a molecule bonded to another atom than the reacting one, and a rise from there includes any release of that. ", "r²SCAN+rVV10": -2.0, "HSE06-D3(BJ)": -1.92, "rev-vdW-DF2": -1.7, "RPBE": -1.23, "ωB97M-V on a cluster": -1.91}, {"member": "F", "note": "Its own record lists a doubt. Its adsorbed state has a molecule bonded to another atom than the reacting one, and a rise from there includes any release of that.", "r²SCAN+rVV10": -1.88, "HSE06-D3(BJ)": -1.82, "rev-vdW-DF2": -1.59, "RPBE": -1.2, "ωB97M-V on a cluster": -1.81}], "agreement": {"margin": 0.03, "all methods but RPBE and ωB97M-V on a cluster": {"on_each_member's_sign": {"agree": 2, "disagree": 0}, "on_each_pair's_order": {"agree": 1, "disagree": 0}}, "all methods": {"on_each_member's_sign": {"agree": 2, "disagree": 0}, "on_each_pair's_order": {"agree": 0, "disagree": 0, "too_close_to_tell": 1}}, "HSE06-D3(BJ) against r²SCAN+rVV10": {"on_each_member's_sign": {"agree": 2, "disagree": 0}, "on_each_pair's_order": {"agree": 1, "disagree": 0}, "mean_difference": 0.07, "mean_absolute_difference_as_percent_of_the_mean_size": 3.6, "mean_absolute_difference_in_changes_between_members_as_percent_of_their_mean_size": 16.7}, "rev-vdW-DF2 against r²SCAN+rVV10": {"on_each_member's_sign": {"agree": 2, "disagree": 0}, "on_each_pair's_order": {"agree": 1, "disagree": 0}, "mean_difference": 0.295, "mean_absolute_difference_as_percent_of_the_mean_size": 15.2, "mean_absolute_difference_in_changes_between_members_as_percent_of_their_mean_size": 8.3}, "RPBE against r²SCAN+rVV10": {"on_each_member's_sign": {"agree": 2, "disagree": 0}, "on_each_pair's_order": {"agree": 0, "disagree": 0, "too_close_to_tell": 1}, "mean_difference": 0.725, "mean_absolute_difference_as_percent_of_the_mean_size": 37.4, "mean_absolute_difference_in_changes_between_members_as_percent_of_their_mean_size": 75.0}, "ωB97M-V on a cluster against r²SCAN+rVV10": {"on_each_member's_sign": {"agree": 2, "disagree": 0}, "on_each_pair's_order": {"agree": 1, "disagree": 0}, "mean_difference": 0.08, "mean_absolute_difference_as_percent_of_the_mean_size": 4.1, "mean_absolute_difference_in_changes_between_members_as_percent_of_their_mean_size": 16.7}}}]}